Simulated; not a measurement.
{"formula": "YPtGa5", "space_group": "P4/mmm", "property": "relaxed structure and formation energy", "method": {"name": "r²SCAN", "program": "dft", "known_error": "On alloys and other crystals with few anions or none in our tests, it missed measured formation enthalpies by 0.05 eV per atom and volumes by 1.5% on average. Its competing phases and elements may have used one too. Put on one zero, their energies agreed within 0.13 meV per atom in nine of ten, but about one magnetic run in fifty ended in another state."}, "notes": ["A learned potential took the relaxation's first steps, and DFT finished it. No distortion of lower symmetry was looked for, except any that an order of spins or orbitals brings, so the crystal may be unstable against one.", "The values with spin–orbit coupling rest on a further run, with no atom moved. All the others leave it out.", "The hull is built from a list of measured and predicted phases of these elements, in the same method. Most of those were relaxed by a learned potential and then loosely by DFT, which in a few left the potential's cell as it was.", "In our tests the cohesive energies of 22 transition metals missed by 0.4 eV per atom on average, and a compound carries its elements' errors in proportion.", "The states at the Fermi level are averaged over about 0.1 eV.", "A label such as Ga1 counts that element's sites, in the structure's order.", "The formation energy is relative to hcp Y (ferromagnetic in r²SCAN, unlike the real metal; the moments lower it by about 40 meV per atom), fcc Pt and α-Ga.", "Our list of phases has no other structure of this formula, so none was compared."], "values": {"formation_energy_eV_per_atom": -0.597, "energy_above_hull_meV_per_atom": 25, "cohesive_energy_eV_per_atom": 4.03, "band_gap_eV": 0.0, "states_at_fermi_level_per_eV_per_atom": 0.34, "unenhanced_sommerfeld_coefficient_mJ_per_K2_per_mol_of_atoms": 0.8, "density_g_per_cm3": 8.15, "volume_Å3_per_atom": 18.41, "magnetic_order": "none", "formation_energy_with_spin_orbit_eV_per_atom": -0.593, "band_gap_with_spin_orbit_eV": 0.0, "states_at_fermi_level_with_spin_orbit_per_eV_per_atom": 0.35, "dimensions_of_bonding": 3, "is_polar": false, "nearest_neighbours_Å": {"Pt–Ga": 2.57, "Ga–Ga": 2.76, "Y–Ga": 2.97}, "neighbours": {"Y": "12 Ga (8 at 2.97 and 4 at 3.07 Å)", "Pt": "8 Ga at 2.57 Å [cube]", "Ga1": "8 Ga at 2.97 Å and 4 Y at 3.07 Å [cuboctahedron]", "Ga2": "2 Pt at 2.57 Å, 7 Ga (1 at 2.76, 2 at 2.97 and 4 at 3.07 Å) and 2 Y at 2.97 Å"}, "shortest_distances_of_other_pairs_Å": {"Y–Pt": 3.41}, "lowest_mixture_of_other_formulas": [{"formula": "Y4Pt3Ga16", "space_group": "P4/mmm", "share_of_atoms": 0.821, "formation_energy_eV_per_atom": -0.674, "structure_is_from": "Alexandria"}, {"formula": "PtGa5", "space_group": "P2_1/m", "share_of_atoms": 0.143, "formation_energy_eV_per_atom": -0.323, "structure_is_from": "the Materials Project"}, {"formula": "PtGa2", "space_group": "Fm-3m", "share_of_atoms": 0.036, "formation_energy_eV_per_atom": -0.63, "structure_is_from": "the Materials Project"}], "energy_above_that_mixture_meV_per_atom": 25}, "structure": {"cell": {"a": 4.348, "c": 6.816}, "sites": [["Y", "1a", 0, 0, 0], ["Pt", "1b", 0, 0, 0.5], ["Ga", "1c", 0.5, 0.5, 0], ["Ga", "4i", 0, 0.5, 0.2976]], "relaxed_in": "r²SCAN", "before_relaxation": {"source": "a calculated one from the Alexandria database", "space_group": "P4/mmm", "cell": {"a": 4.408, "c": 6.828}, "sites": [["Y", "1a", 0, 0, 0], ["Pt", "1b", 0, 0, 0.5], ["Ga", "1c", 0.5, 0.5, 0], ["Ga", "4i", 0, 0.5, 0.2956]]}}, "notes_on_the_results": {"notes": ["The relaxed crystal is itself among the listed phases, one from Alexandria.", "No moments survive from a start with parallel spins."]}, "run_times": {"relaxation_and_ground_state": ["The learned potential PET-MAD, first guess at the structure, which DFT may not use (7 atoms): 11 s on 4 vCPUs (AMD EPYC).", "r²SCAN single point, 4 runs (7 atoms): from 7 s (256 k-points, light settings) to 12 s (640 k-points) on 4 vCPUs (AMD EPYC), summing to 40 s.", "r²SCAN relaxation (7 atoms, 294 k-points, 5 steps): 23 s on 4 vCPUs (AMD EPYC).", "r²SCAN relaxation (7 atoms, 640 k-points, 4 steps): 8 s on 16 vCPUs (AMD EPYC).", "r²SCAN single point with band energies (7 atoms, 384 k-points, bands at 179 k-points): 17 s on 4 vCPUs (AMD EPYC).", "r²SCAN single point with density of states (7 atoms, 245 k-points, 1,960-point k-mesh for the density of states): 11 s on 4 vCPUs (AMD EPYC).", "r²SCAN+SOC single point with density of states (7 atoms, 245 k-points, 1,960-point k-mesh for the density of states): 27 s on 16 vCPUs (AMD EPYC).", "Together these used 16 vCPU-minutes."]}}